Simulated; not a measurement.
{"material": "amorphous Si₁₅Ge₁₂Se₇₃", "family": "selector and phase-change alloys", "design": {"base": "Se", "second": "Ge", "second_percent": 12, "third": "Si", "third_percent": 15, "fourth": null, "fourth_percent": 0}, "nominal_atomic_percent": {"Ge": 12.0, "Se": 73.0, "Si": 15.0}, "method": "A learned potential (a NEP) cooled 6 melts of about 100 atoms (starting temperature 1200 K) at 0.7 K/ps, under 0.3 GPa, and another, PET-MAD, annealed them. r²SCAN+rVV10 then relaxed each glass's atoms and volume at 0 K. The melts were cooled under a load, which was chosen to bring six trial glasses near their measured densities. So fast a quench leaves more disorder than a real glass has, and the composition may really crystallise or unmix. VASP then calculated the cells in r²SCAN+rVV10 at one k-point, without spin. A cell counts as relaxed if no force is over 0.15 eV/Å. A learned potential proposes how the ions follow a strain or a field, and directions in which it slides are pinned. That can leave one cell's modulus a fifth too high. The moduli are Voigt's averages, an upper bound. Neighbours are counted within 0.4 Å of the sum of their covalent radii but not across four-membered rings, and their means are over the atoms. The mean bond length averages each kind of bond's median. The formation energy is from the elements' crystals and molecules, whose runs had their own cutoff and k-meshes, with no correction. The electrons' responses are plain r²SCAN's. The spectrum is of independent electrons on a finer mesh, with the empty bands raised by HSE06's shift. Tauc's line is fitted where α is 100,000 to 400,000 per cm. The index is at 1550 nm, from that spectrum alone. The index leaves out the defects' absorption, below the Tauc gap or under 0.25 eV in r²SCAN. A nearly gapless cell's index can be a fifth from the others'.", "check_against_measurements": {"summary": "Against measurements on chalcogenide films and glasses, this method's mean error, and its root-mean-square error in a change, were: density 3% low and 4% (32 cases, and 1 with no value); Young's modulus 14% low and 20% (32 cases); index 7% high and 11% (18 cases); dielectric constant κ 4% high and 24% (8 cases, and 2 with no value); Tauc gap 22% low and 29% (27 cases). Over amorphous materials of all sorts, they were 1% high and 2% for 50 bond lengths, and 1% high and 13% for 53 coordination numbers. Between like materials the Tauc gap did no better than predicting no change. There were too few cases to judge dielectric constant κ. No formation energy or thermal conductivity was compared.", "properties": {"density": {"bar": "met", "least_change_taken_as_resolved": "10%"}, "Young's modulus": {"bar": "missed, with an error in a change of 20%, against a bar of 13% and 44% for predicting no change", "least_change_taken_as_resolved": "22%"}, "refractive index": {"bar": "missed, with an error in a change of 11%, against a bar of 3.5% and 22% for predicting no change", "least_change_taken_as_resolved": "13%"}, "mean bond length": {"bar": "missed, with an error in a change of 2.7% among films, against a bar of 2% and 22% for predicting no change", "least_change_taken_as_resolved": "4%"}, "mean coordination number": {"bar": "missed, with an error in a change of 13% (15% among films), against a bar of 10% and 69% for predicting no change", "least_change_taken_as_resolved": "17%"}}, "failed": {"Tauc gap, between like materials": "an error in a change of 29%, against a bar of 9% and 24% for predicting no change"}}, "remarks": ["Tauc's line is fitted to the cells' mean r²SCAN spectrum of independent electrons, raised by that much, where α is 100,000 to 400,000 cm⁻¹."], "density_g_per_cm3": {"mean": 3.828, "standard_error": 0.024, "cells": 6}, "youngs_modulus_gpa": {"mean": 13.833, "standard_error": 0.926, "cells": 6}, "refractive_index": {"mean": 2.297, "standard_error": 0.015, "cells": 4}, "static_dielectric_constant": {"mean": 6.869, "standard_error": 0.175, "cells": 4}, "tauc_gap_ev": {"mean": 1.6, "standard_error": 0.062, "cells": 4}, "mean_coordination": {"mean": 2.543, "standard_error": 0.003, "cells": 6}, "mean_bond_length_angstrom": {"mean": 2.334, "standard_error": 0.001, "cells": 6}, "formation_energy_ev_per_atom": {"mean": -0.252, "standard_error": 0.004, "cells": 6}, "reuss_lower_bound_on_youngs_modulus_gpa": 11.305, "neighbours": {"Ge": {"Se": {"number": 4.0, "median_distance_angstrom": 2.379}}, "Se": {"Ge": {"number": 0.658, "median_distance_angstrom": 2.379}, "Se": {"number": 0.53, "median_distance_angstrom": 2.358}, "Si": {"number": 0.817, "median_distance_angstrom": 2.289}}, "Si": {"Se": {"number": 3.978, "median_distance_angstrom": 2.289}, "Si": {"number": 0.022, "median_distance_angstrom": 2.335}}}, "spectrum": {"note": "Near and below the gap it includes the defect states that so fast a quench leaves.", "photon_energy_ev": [0.6, 1.1, 1.6, 2.1, 2.6, 3.1, 3.6, 4.1, 4.6], "epsilon_2": [0.0, 0.001, 0.067, 0.268, 1.136, 2.743, 3.983, 4.082, 4.419]}, "notes_on_the_results": {"remarks": ["HSE06's highest filled and lowest empty levels at Γ, which may be a defect's, lie 2.01, 1.74, 1.10, 2.18 eV apart in the cells. It puts the six levels on each side of the gap 0.64 eV further apart, on average, than r²SCAN does.", "The cells' own indices are 2.277, 2.330, 2.316, 2.265, and those cells' mean density is 3.804 g/cm³."]}, "run_times": ["melt and quench on a learned NEP in LAMMPS, and an anneal on PET-MAD-S 1.6, 6 runs (100 atoms): 1,005 to 1,084 s each on 4 vCPUs (AMD EPYC).", "r²SCAN+rVV10 relaxation in VASP, 6 runs (100 atoms): 519 to 5,241 s each on 16 vCPUs (AMD EPYC).", "r²SCAN response to a field in VASP, 4 runs (100 atoms): 1,180 to 2,744 s each on 16 vCPUs (AMD EPYC, Intel Xeon).", "r²SCAN+rVV10 force constants in VASP, 4 runs (100 atoms): 448 to 834 s each on 16 vCPUs (AMD EPYC).", "r²SCAN+rVV10 elastic constants in VASP, 6 runs (100 atoms): 854 to 1,396 s each on 16 vCPUs (AMD EPYC, Intel Xeon).", "HSE06 levels in VASP, 4 runs (100 atoms): 150 to 248 s each on 16 vCPUs (AMD EPYC, Intel Xeon).", "r²SCAN optical spectrum in VASP, 4 runs (100 atoms): 599 to 953 s each on 16 vCPUs (AMD EPYC)."]}